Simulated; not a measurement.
{"formula": "Ti3Co2", "space_group": "P4/mmm", "property": "plasma frequency and Fermi velocity", "method": {"name": "r²SCAN", "program": "The DFT code and BoltzTraP2 26.3.1", "known_error": "In our tests on 28 metals, its plasma frequencies missed the measured ones by 13% in the median and were mostly too high, most of all in the magnets Fe and FeSn, at 1.7 and 2.6 times the measured."}, "notes": ["BoltzTraP2 interpolated the bands from 952 irreducible k-points. The sums over the Fermi surface are at 300 K, without spin–orbit coupling. The plasma frequency is Drude's, unscreened. All electrons are taken to have one mean free path λ, which isn't calculated. Correlations that make electrons heavier are left out.", "These are the figures of the magnetic order that is given, and can change much with that order.", "The remaining notes are on the crystal's structure and ground state.", "r²SCAN puts the magnetic metals Cr, Fe and Co too low in energy beside many of their compounds, so one that has been made can seem unstable, most of all where that element is among its competing phases.", "r²SCAN can give a metal moments that are too large, or that the real one lacks, and can choose the wrong order."], "caution": "The crystal's structure or ground state is in some doubt; see the notes after the results.", "values": {"plasma_frequency_eV": 3.41, "rms_fermi_velocity_1e5_m_per_s": 2.96, "resistivity_times_mean_free_path_1e-16_ohm_m2": 14.0, "lowest_plasma_frequency_eV": 2.68, "highest_plasma_frequency_eV": 3.72, "resistivity_times_mean_free_path_along_best_axis_1e-16_ohm_m2": 12.3, "resistivity_times_mean_free_path_along_worst_axis_1e-16_ohm_m2": 19.3, "spin_polarisation_of_current_percent": 37}, "structure": {"cell": {"a": 2.985, "c": 15.78}, "sites": [["Ti", "1a", 0, 0, 0], ["Ti", "1d", 0.5, 0.5, 0.5], ["Ti", "2g", 0, 0, 0.1894], ["Ti", "2g", 0, 0, 0.3792], ["Co", "2h", 0.5, 0.5, 0.0947], ["Co", "2h", 0.5, 0.5, 0.2829]], "relaxed_in": "r²SCAN", "starting_structure": "a calculated one from the Alexandria database"}, "ground_state": {"method": "r²SCAN", "program": "dft", "energy_above_hull_meV_per_atom": 16, "magnetic_order": "ferromagnetic", "kind_of_order_is_decided_in_this_method": false}, "notes_on_the_results": {"notes": ["The plasma frequency is 3.72 eV in the ab plane and 2.68 along c, with a root mean square of 3.41.", "The resistivity times λ is 12.3 × 10⁻¹⁶ Ω m² in the ab plane and 19.3 along c, with a harmonic mean of 14.0.", "The mean plasma frequency is 2.82 eV for the majority spin and 1.91 eV for the minority spin, which add in squares. In these sums the two spins have 0.54 and 0.17 states per eV and atom, with root-mean-square velocities of 2.81 and 3.41 × 10⁵ m/s. With one relaxation time, the current's spin polarisation is 37%, in favour of the majority spin.", "The remaining notes are on the crystal's structure and ground state.", "The magnetic order is undecided, since the lowest states are too close to rank with confidence."]}, "run_times": {"this_property": ["r²SCAN single point with band energies, 8 runs (10 atoms, 676 k-points, spin-polarised): from 17 s (bands at 63 k-points) to 34 s (bands at 476 k-points) on 16 vCPUs (AMD EPYC), summing to 3.5 min.", "BoltzTraP2, band interpolation and Boltzmann transport, 4 runs (10 atoms, 18 bands): from 6 s (63 irreducible k-points) to 10 s (952 irreducible k-points) on 4 vCPUs (AMD EPYC), summing to 28 s.", "Together these used 58 vCPU-minutes."]}}